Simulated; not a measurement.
{"series": "Ions by the loss of NMe2 from ZrFₙ(NMe2)2, in the gas", "what_changes": "the number of F ligands, n", "about": "These values are gathered from the members' own records, and the series may have further members that aren't given here. A pair of members is compared in the methods that have both. The methods disagree on it if two put it in opposite orders, each by more than any stated margin, and it's otherwise too close to tell if one is within that margin. Signs are counted likewise. A percentage is null where the mean size is within the margin. Agreement between methods doesn't show that they're right.", "quantities": [{"quantity": "the threshold at 0 K of dissociative attachment, with the electron on what is lost, in eV", "methods_and_checks": ["A threshold is the least energy that an electron has to bring for the parts at rest, with no barrier or resonance calculated, and a negative one means that the step gives out energy. Single points in PySCF, in a triple-zeta basis with diffuse functions (quadruple zeta for CCSD(T)), on ωB97X-D3(BJ) structures, with a shared spin–orbit shift and, unless the value is vertical, zero-point energy. A member may never have been made. Each ion has the lowest form that any start reached. Other isomers weren't searched for, and may lie lower. Thresholds of attachment aren't checked against measurements."], "members": [{"member": "e⁻ + Zr(NMe2)2 → Zr(NMe2) + NMe2⁻", "note": "The methods disagree on the spin of Zr(NMe2)2: the triplet is lower in r²SCAN-D4, by up to 0.03 eV. The relaxed Zr(NMe2)2 is taken as the singlet in every method. The methods disagree on the spin of Zr(NMe2): the quartet is lower in r²SCAN-D4, by up to 0.06 eV. The relaxed Zr(NMe2) is taken as the doublet in every method. Its own record has more doubts.", "ωB97M-V": 3.29, "PBE0-D3(BJ)": 3.47, "r²SCAN-D4": 3.43, "B2GP-PLYP-D3(BJ)": 3.4, "CCSD(T)": 3.33}, {"member": "e⁻ + ZrF(NMe2)2 → ZrF(NMe2) + NMe2⁻", "note": "The methods disagree on the spin of ZrF(NMe2): the singlet is lower in ωB97M-V, by up to 0.04 eV. The relaxed ZrF(NMe2) is taken as the triplet in every method.", "ωB97M-V": 3.6, "PBE0-D3(BJ)": 3.54, "r²SCAN-D4": 3.45, "B2GP-PLYP-D3(BJ)": 3.71}, {"member": "e⁻ + ZrF2(NMe2)2 → ZrF2(NMe2) + NMe2⁻", "ωB97M-V": 3.28, "PBE0-D3(BJ)": 3.22, "r²SCAN-D4": 3.12, "B2GP-PLYP-D3(BJ)": 3.38}], "agreement": {"margin": 0.05, "all methods": {"on_each_member's_sign": {"agree": 3, "disagree": 0}, "on_each_pair's_order": {"agree": 1, "disagree": 0, "too_close_to_tell": 2}}, "PBE0-D3(BJ) against ωB97M-V": {"on_each_member's_sign": {"agree": 3, "disagree": 0}, "on_each_pair's_order": {"agree": 2, "disagree": 0, "too_close_to_tell": 1}, "mean_difference": 0.02, "mean_absolute_difference_as_percent_of_the_mean_size": 2.9, "mean_absolute_difference_in_changes_between_members_as_percent_of_their_mean_size": 75.0}, "r²SCAN-D4 against ωB97M-V": {"on_each_member's_sign": {"agree": 3, "disagree": 0}, "on_each_pair's_order": {"agree": 1, "disagree": 0, "too_close_to_tell": 2}, "mean_difference": -0.0567, "mean_absolute_difference_as_percent_of_the_mean_size": 4.4, "mean_absolute_difference_in_changes_between_members_as_percent_of_their_mean_size": 93.7}, "B2GP-PLYP-D3(BJ) against ωB97M-V": {"on_each_member's_sign": {"agree": 3, "disagree": 0}, "on_each_pair's_order": {"agree": 2, "disagree": 0, "too_close_to_tell": 1}, "mean_difference": 0.107, "mean_absolute_difference_as_percent_of_the_mean_size": 3.1, "mean_absolute_difference_in_changes_between_members_as_percent_of_their_mean_size": 3.1}}}, {"quantity": "the threshold at 0 K of dissociative ionisation, in eV", "methods_and_checks": ["A threshold is the least energy that an electron has to bring for the parts at rest, with no barrier or resonance calculated, and a negative one means that the step gives out energy. Single points in PySCF, in a triple-zeta basis with diffuse functions (quadruple zeta for CCSD(T)), on ωB97X-D3(BJ) structures, with a shared spin–orbit shift and, unless the value is vertical, zero-point energy. A member may never have been made. Each ion has the lowest form that any start reached. Other isomers weren't searched for, and may lie lower. The check that follows covers only the members that are marked as within it. On 16 measured thresholds of dissociative ionisation (of halomethanes, three hydrides and three carbonyls), ωB97M-V is off by a mean of 0.25 eV (2.1%), which passes the limit of 3% that was set beforehand, as do its trends."], "members": [{"member": "e⁻ + Zr(NMe2)2 → Zr(NMe2)⁺ (rearranged) + NMe2 + 2 e⁻", "note": "Zr(NMe2)⁺ has 1 new Zr–C contact at a bonding distance (2.59 Å) and 1 new Zr–H contact at a bonding distance (2.32 Å). So this value isn't comparable with an intact ion's. The methods disagree on the spin of Zr(NMe2)2: the triplet is lower in r²SCAN-D4, by up to 0.03 eV. The relaxed Zr(NMe2)2 is taken as the singlet in every method. In ωB97M-V, Zr(NMe2)2 is a mixture of spins (⟨S²⟩ is 0.52, against 0.00 for a pure singlet), and no energy is corrected for that.", "ωB97M-V": 9.49, "PBE0-D3(BJ)": 9.36, "r²SCAN-D4": 9.32, "B2GP-PLYP-D3(BJ)": 9.52, "CCSD(T)": 9.71}, {"member": "e⁻ + ZrF(NMe2)2 → ZrF(NMe2)⁺ + NMe2 + 2 e⁻", "ωB97M-V": 10.07, "PBE0-D3(BJ)": 10.02, "r²SCAN-D4": 9.91, "B2GP-PLYP-D3(BJ)": 10.18}, {"member": "e⁻ + ZrF2(NMe2)2 → ZrF2(NMe2)⁺ + NMe2 + 2 e⁻", "ωB97M-V": 10.4, "PBE0-D3(BJ)": 10.3, "r²SCAN-D4": 10.19, "B2GP-PLYP-D3(BJ)": 10.49}], "agreement": {"margin": 0.05, "all methods": {"on_each_member's_sign": {"agree": 3, "disagree": 0}, "on_each_pair's_order": {"agree": 3, "disagree": 0}}, "PBE0-D3(BJ) against ωB97M-V": {"on_each_member's_sign": {"agree": 3, "disagree": 0}, "on_each_pair's_order": {"agree": 3, "disagree": 0}, "mean_difference": -0.0933, "mean_absolute_difference_as_percent_of_the_mean_size": 0.9, "mean_absolute_difference_in_changes_between_members_as_percent_of_their_mean_size": 8.8}, "r²SCAN-D4 against ωB97M-V": {"on_each_member's_sign": {"agree": 3, "disagree": 0}, "on_each_pair's_order": {"agree": 3, "disagree": 0}, "mean_difference": -0.18, "mean_absolute_difference_as_percent_of_the_mean_size": 1.8, "mean_absolute_difference_in_changes_between_members_as_percent_of_their_mean_size": 5.5}, "B2GP-PLYP-D3(BJ) against ωB97M-V": {"on_each_member's_sign": {"agree": 3, "disagree": 0}, "on_each_pair's_order": {"agree": 3, "disagree": 0}, "mean_difference": 0.0767, "mean_absolute_difference_as_percent_of_the_mean_size": 0.8, "mean_absolute_difference_in_changes_between_members_as_percent_of_their_mean_size": 8.8}}}, {"quantity": "the threshold at 0 K of dissociative attachment, with the electron on what remains, in eV", "methods_and_checks": ["A threshold is the least energy that an electron has to bring for the parts at rest, with no barrier or resonance calculated, and a negative one means that the step gives out energy. Single points in PySCF, in a triple-zeta basis with diffuse functions (quadruple zeta for CCSD(T)), on ωB97X-D3(BJ) structures, with a shared spin–orbit shift and, unless the value is vertical, zero-point energy. A member may never have been made. Each ion has the lowest form that any start reached. Other isomers weren't searched for, and may lie lower. Thresholds of attachment aren't checked against measurements."], "members": [{"member": "e⁻ + Zr(NMe2)2 → Zr(NMe2)⁻ + NMe2", "note": "The methods disagree on the spin of Zr(NMe2)2: the triplet is lower in r²SCAN-D4, by up to 0.03 eV. The relaxed Zr(NMe2)2 is taken as the singlet in every method. In ωB97M-V, Zr(NMe2)2 is a mixture of spins (⟨S²⟩ is 0.52, against 0.00 for a pure singlet), and no energy is corrected for that. Its own record has more doubts.", "ωB97M-V": 3.33, "PBE0-D3(BJ)": 3.3, "r²SCAN-D4": 3.25, "B2GP-PLYP-D3(BJ)": 3.53, "CCSD(T)": 3.42}, {"member": "e⁻ + ZrF(NMe2)2 → ZrF(NMe2)⁻ + NMe2", "ωB97M-V": 3.3, "PBE0-D3(BJ)": 3.35, "r²SCAN-D4": 3.3, "B2GP-PLYP-D3(BJ)": 3.48}, {"member": "e⁻ + ZrF2(NMe2)2 → ZrF2(NMe2)⁻ + NMe2", "ωB97M-V": 3.17, "PBE0-D3(BJ)": 3.14, "r²SCAN-D4": 3.09, "B2GP-PLYP-D3(BJ)": 3.24}], "agreement": {"margin": 0.05, "all methods": {"on_each_member's_sign": {"agree": 3, "disagree": 0}, "on_each_pair's_order": {"agree": 2, "disagree": 0, "too_close_to_tell": 1}}, "PBE0-D3(BJ) against ωB97M-V": {"on_each_member's_sign": {"agree": 3, "disagree": 0}, "on_each_pair's_order": {"agree": 2, "disagree": 0, "too_close_to_tell": 1}, "mean_difference": -0.00333, "mean_absolute_difference_as_percent_of_the_mean_size": 1.1, "mean_absolute_difference_in_changes_between_members_as_percent_of_their_mean_size": 50.0}, "r²SCAN-D4 against ωB97M-V": {"on_each_member's_sign": {"agree": 3, "disagree": 0}, "on_each_pair's_order": {"agree": 2, "disagree": 0, "too_close_to_tell": 1}, "mean_difference": -0.0533, "mean_absolute_difference_as_percent_of_the_mean_size": 1.6, "mean_absolute_difference_in_changes_between_members_as_percent_of_their_mean_size": 50.0}, "B2GP-PLYP-D3(BJ) against ωB97M-V": {"on_each_member's_sign": {"agree": 3, "disagree": 0}, "on_each_pair's_order": {"agree": 2, "disagree": 0, "too_close_to_tell": 1}, "mean_difference": 0.15, "mean_absolute_difference_as_percent_of_the_mean_size": 4.6, "mean_absolute_difference_in_changes_between_members_as_percent_of_their_mean_size": 81.2}}}]}